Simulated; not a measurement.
{"formula": "Mg3WN4", "space_group": "Pmn2_1", "property": "lattice thermal conductivity", "of": {"temperature_K": 600}, "method": {"name": "the phonons' Boltzmann equation with three-phonon, four-phonon and isotope scattering, and wave-like tunnelling between branches, on forces from r²SCAN", "program": "The DFT code, phono3py 4.13 and FourPhonon 1.3, with our own scripts for the force constants", "known_error": "In our test of r²SCAN near 300 K on 44 crystals that are bonded in three dimensions, it lay typically 13% above single crystals' measured values and 50% above polycrystals', and one in ten was off by a factor of 2."}, "notes": ["The crystal is taken as perfectly ordered, and any mixing of its elements on one kind of site, as in a solid solution, would usually lower the conductivity, and greatly if their masses differ widely.", "The conductivity is a mean over directions, for the perfect lattice as it is at 0 K, whether or not that survives to this temperature.", "The force constants were fitted to the forces in 86 randomly displaced supercells, with Born charges found by perturbation theory with r²SCAN.", "The strongest bonds set the cubic forces' share, which says little of a loosely held atom.", "The carriers' medians are weighted by the heat that each mode carries, and that of the free path needn't be the product of the other two. These medians follow whichever modes still carry the heat, so more scattering can raise them.", "Branches are counted from the lowest at each wavevector.", "The phonons' mesh has 441 wavevectors, and a listed mode's share of the heat is that of all its equivalent wavevectors together. The modes nearest Γ also stand for the longer waves that the mesh misses, so their shares, and those of the lowest frequencies, depend on the mesh.", "Tunnelling between branches is in the conductivity, and is left out of the shares of the heat and of the medians.", "The grains' walls are taken to scatter every phonon. The values by axis within one grain have the bulk crystal's tunnelling.", "An element's sites are numbered in the order in which the structure lists them.", "Wavevectors q are in the reciprocal axes of the conventional cell.", "The values leave out spin–orbit coupling.", "The remaining notes are on the crystal's structure and ground state.", "The gap in r²SCAN is typically 20 to 30% too narrow, by our tests."], "values": {"conductivity_W_per_m_K": 17, "conductivity_by_axis_W_per_m_K": {"a": 17, "b": 14, "c": 19}, "isotopically_pure_conductivity_W_per_m_K": 17, "conductivity_in_100_nm_grains_W_per_m_K": 9.1, "conductivity_by_axis_within_one_100_nm_grain_W_per_m_K": {"a": 9.3, "b": 6.8, "c": 11}, "frequency_below_which_heat_is_carried_in_100_nm_grains_cm-1": {"50%": 101, "90%": 276}, "percent_of_heat_by_the_lowest_three_branches_in_100_nm_grains": 63, "lattice_thermal_diffusivity_mm2_per_s": 5.7, "isochoric_heat_capacity_MJ_per_m3_K": 2.91, "heat_carriers": {"median_free_path_nm": 82, "median_speed_km_per_s": 3.4, "median_lifetime_ps": 21, "percent_of_heat_capacity_that_carries_half_the_heat": 0.96}, "frequency_below_which_heat_is_carried_cm-1": {"50%": 71, "90%": 221}, "percent_of_heat_by_frequency_cm-1": {"0 to 50": 28, "50 to 100": 40, "100 to 150": 17, "150 to 200": 3, "200 to 250": 4, "250 to 300": 4, "over 300": 4}, "percent_of_heat_by_branch": {"1": 27, "2": 31, "3": 20, "4": 4, "5": 2, "6": 1, "7 to 48": 15}, "modes_that_carry_the_most_heat": [{"branch": 2, "at": "q = (0, 1/7, 0)", "equivalent_wavevectors": 2, "frequency_cm-1": 31, "speed_km_per_s": 3.7, "lifetime_ps": 140, "percent_of_heat": 2.3}, {"branch": 2, "at": "q = (0, 0, 1/9)", "equivalent_wavevectors": 2, "frequency_cm-1": 27, "speed_km_per_s": 3.7, "lifetime_ps": 170, "percent_of_heat": 2.2}, {"branch": 2, "at": "q = (1/7, 1/7, 1/9)", "equivalent_wavevectors": 8, "frequency_cm-1": 46, "speed_km_per_s": 3.5, "lifetime_ps": 52, "percent_of_heat": 2.1}, {"branch": 1, "at": "q = (0, 1/7, 0)", "equivalent_wavevectors": 2, "frequency_cm-1": 28, "speed_km_per_s": 3.3, "lifetime_ps": 150, "percent_of_heat": 2.0}, {"branch": 2, "at": "q = (1/7, 0, 0)", "equivalent_wavevectors": 2, "frequency_cm-1": 28, "speed_km_per_s": 4.0, "lifetime_ps": 130, "percent_of_heat": 2.0}, {"branch": 3, "at": "q = (1/7, 0, 1/9)", "equivalent_wavevectors": 4, "frequency_cm-1": 64, "speed_km_per_s": 6.2, "lifetime_ps": 29, "percent_of_heat": 2.0}, {"branch": 1, "at": "q = (0, 0, 1/9)", "equivalent_wavevectors": 2, "frequency_cm-1": 26, "speed_km_per_s": 3.6, "lifetime_ps": 150, "percent_of_heat": 2.0}, {"branch": 3, "at": "q = (1/7, 0, 0)", "equivalent_wavevectors": 2, "frequency_cm-1": 48, "speed_km_per_s": 6.4, "lifetime_ps": 47, "percent_of_heat": 1.9}], "heat_capacity_weighted_anharmonic_linewidth_percent_of_frequency": 1.6, "cubic_forces_at_classical_thermal_displacements_percent_of_harmonic": 21, "four_phonon_percent_of_heat_carrying_phonons_scattering": 5, "tunnelling_percent_of_conductivity": 3}, "structure": {"cell": {"a": 6.734, "b": 5.821, "c": 5.243}, "sites": [["Mg", "2a", 0, 0.1622, 0], ["Mg", "4b", 0.2477, 0.3312, 0.4994], ["W", "2a", 0, 0.8295, 0.4911], ["N", "2a", 0, 0.1361, 0.5978], ["N", "2a", 0, 0.8271, 0.1378], ["N", "4b", 0.2308, 0.6772, 0.5986]], "relaxed_in": "r²SCAN", "starting_structure": "a calculated one from the Open Quantum Materials Database"}, "ground_state": {"method": "r²SCAN", "program": "dft", "energy_above_hull_meV_per_atom": 0, "magnetic_order": "none"}, "notes_on_the_results": {"notes": ["The conductivity would be 6% higher without four-phonon scattering, and 1% lower in the relaxation-time approximation.", "Our own correction for the longest sound waves, which phono3py's mesh samples poorly, gives 14% of the conductivity.", "Tunnelling isn't calculated again for the mean values without four-phonon scattering, with one isotope of each element and in grains, but is held at 0.43 W/(m K).", "By the fitted force constants, the lowest optical mode at Γ is 123 cm⁻¹, moving the atoms mostly along a, with 75% of its kinetic energy on W, 14% on N (13% on N3) and 12% on Mg; and the lowest mode of the waves that double the cell, at q = (0, 1/2, 0), is 75 cm⁻¹, moving the atoms mostly along a, with 64% of its kinetic energy on W, 20% on Mg (11% on Mg2) and 17% on N.", "A separate calculation of its harmonic spectrum, by frozen waves, found no imaginary mode at its own wavevectors."]}, "run_times": {"this_property": ["Drawing of randomly displaced supercells: 1 s on 4 vCPUs (AMD EPYC).", "r²SCAN single point, 89 runs: from 10 s (48 atoms, 6 k-points) to 83 s (80 atoms, 4 k-points) on 4 vCPUs, summing to 41 min.", "r²SCAN single point (80 atoms, 4 k-points): 6 s on 16 vCPUs (AMD EPYC 9R45).", "r²SCAN DFPT permittivity and Born charges with their ground state (16 atoms, 48 k-points, further k-points of its own for the field's response): 14 s on 4 vCPUs (AMD EPYC 9R45).", "phono3py and FourPhonon, phonon Boltzmann transport with three-phonon scattering and randomly sampled four-phonon processes, after a fit of force constants to given forces (16 atoms, 441 three-phonon q-points): 3.8 min on 16 vCPUs (AMD EPYC).", "Together these used 3.8 vCPU-hours."]}}